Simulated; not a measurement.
{"subject": "A step of wet etching: the Ge–H bond of Ge(GeH₃)₃–H, attacked in water by HF with H₃O⁺, with 3 further water molecules", "context": "The cluster is a free molecule that stands for one site of germanium, with no lattice to hold it. The etchant is met in acidified HF. Clusters and etchants are crossed systematically, so this needn't be a workable etch, and one step's rate isn't a film's etch rate.", "cluster_smiles": "[GeH3][Ge:1]([GeH3])([GeH3])[H:2]", "etchant_smiles": "[FH:3].[OH3+]", "numbered_atoms": "1 is the centre, 2 leaves it, and 3 or an atom like it attacks. Protons on N, O, S and halogens are free to move, so the names are of the starting forms.", "total_charge": 1, "method": {"search": "A learned potential (OrbMol-v2), with a correction for the solvent that we fitted to DFT, searched at random for the complexes, intermediates and saddles, with protons passing directly or by way of the other molecules. It kept only paths on which the named etchant breaks the named bond, though a water may bind the centre too, and which leave the cluster's other bonds whole. So an attack by another of the molecules, on another bond or on a capping group may be faster. Most of that search ran on a quicker network that we taught to copy the potential, which then refined the lowest. All structures are closed shells, so no path by way of radicals, or of the solid's own electrons and holes, was searched.", "structures_and_vibrations": "B3LYP-D4 in PySCF, in a C-PCM continuum of water with SMD's radii (but at least 2 Å for metals), then converged the lowest candidates, followed each saddle downhill to both its ends by relaxations in short steps, and gave the vibrations, by differences of its forces. Its basis is def2-SVP on H to F, and def2-TZVP on heavier atoms without the main groups' f functions, with diffuse functions on N, chalcogens and halogens. Every structure, vibration and energy here is from DFT or beyond. ", "energies": "Final energies are single points by PySCF, in the def2-TZVPD basis with density fitting, in SMD's continuum of water at 25 °C, with SMD18's radii for Br and I and at least 2 Å for each metal. Elements past Kr have def2's scalar-relativistic core potentials, and there is no other relativity, no spin–orbit coupling and no counterpoise correction. The second continuum is C-PCM, with 1.2 times the van der Waals radii (1.32 Å for H, and at least 2.4 Å for metals) and no surface tensions. The values in a vacuum are on the same structures. There most ions with two or more negative charges don't bind their last electrons, which only the basis holds in. CCSD(T) is a composite estimate of its basis limit in a vacuum, with ωB97M-V's solvation energy added: Hartree–Fock in quadruple zeta, MP2's correlation extrapolated from triple and quadruple zeta (both by PySCF), and Psi4's DLPNO-CCSD(T) less its local MP2 in triple zeta, with its normal cut-offs, but for a tight one on pairs and looser ones on triples. The bases are jun-cc-pV(n+d)Z for H, B to F and Al to Cl, cc-pwCVnZ for the d block, and aug-cc-pwCVnZ less its highest diffuse shell for the heavier p block, with core potentials from Cu on. The d block's outer cores and the heavier p block's d shells are correlated, and other cores are frozen. On 14 small reactions of ours, the local approximation was 0.014 eV (0.6% of their mean size) from canonical CCSD(T) on average, and at most 0.04 eV (3%), and bound every complex a little too weakly.", "charges_and_bond_orders": "Charges, Wiberg's bond orders (both in intrinsic atomic orbitals) and frontier levels are ωB97M-V's in SMD. Atoms are numbered by their lines in that point's own structure, and angles are in degrees.", "free_energies": "A free energy adds to each method's energy the zero-point and thermal terms of a rigid rotor and harmonic oscillator, with Grimme's free-rotor entropy for soft modes, at 1 mol/L. Each state is the lowest arrangement that was found for it, with no symmetry number or entropy of conformers, so values are for one bond. Changes of conformer and of hydrogen bonds, the moves of protons away from an intermediate's centre or within the reactants' and products' complexes, and a metal's uptake of water are all taken to be fast.", "barriers_and_rates": "The barrier is the largest rise in free energy along the path, from the separate reactants, their complex, or any intermediate that is reached before that rise's top. B3LYP-D4, with estimated thermal terms, judges which minima off the path are so reached. But where such a minimum seemed deep enough to raise the barrier, and its way in lay within about 30 kJ/mol of that top, ωB97M-V at 25 °C settles it for all methods. Every method's barrier is along the path that is lowest by ωB97M-V, which needn't be its own lowest. Rates are Eyring's, with no tunnelling or recrossing. The continuum is that of pure water at 25 °C at every temperature, which is a rough stand-in for a hot or concentrated bath, and its own entropy is counted in the energy. Bringing molecules together costs a gas's entropy here, so a barrier from the separate reactants probably grows too fast with temperature, by roughly 15 kJ/mol in 100 K, and these rates give no reliable activation energy."}, "known_errors": "These calculations missed their check against measurements, in every method. On 31 measured rates of molecules in water, ωB97M-V's barriers are 13 kJ/mol (17%) off on average, which is over a hundredfold in rate. It orders 49 of 53 clearly different pairs of molecules' rates rightly, but its differences are about as far off as the measured ones are large. Against 19 etch rates of Si, Ge and their compounds, each taken as one site's barrier, it's 27 kJ/mol (30%) off, and orders only 16 of 21 clear pairs rightly, so it doesn't predict selectivities. Its 22 activation energies are 30 kJ/mol (51%) too low on average. No molecule tested an oxidation, fluoride's attack on Si, or any bond of Si or Ge but Si–O, and nothing tested HfO₂, ZrO₂, a low-k film or any III–V compound but AlN. For bonds of Ge, ωB97M-V rightly makes SiGe slower than Si in TMAH, but with a barrier 40 kJ/mol (46%) too high. That of Ge in H₂O₂ is 57 (83%) too high, which wrongly makes it slower than Si there, though it really etches far faster. In our own tests, three new searches in place of the one, with an earlier and less thorough way of following them up, moved 102 barriers by 4 kJ/mol (6%) on average, 13 of them by over 10, and by at most 26. Converging and vibrating the structures again in a triple-zeta basis on every atom moved 21 smaller cases' barriers by 1.2 kJ/mol (1.4%) on average, and by at most 4. The forces leave out the grid's response. Adding it, on a finer grid, moved 34 structures' free energies by 0.3 kJ/mol on average (0.4% of a typical barrier), and by at most 3.", "separate_reactants": {"about": "The zero of every level is the cluster alone at 1 mol/L, and the etchant together with its waters at 1 mol/L, each in the continuum. That leaves out the coming together of HF and H₃O⁺ from a dilute bath, whose free energy is +21 kJ/mol by ωB97M-V at 1 mol/L, from three waters round each.", "cluster": {"centre": "Ge2", "centre's_charge": 0.02, "centre's_neighbours": [{"atoms": "Ge2–H8", "group": "H, which leaves", "length_ang": 1.548, "bond_order": 0.96, "charge": -0.07}, {"atoms": "Ge2–Ge1", "group": "GeH₃", "length_ang": 2.437, "bond_order": 0.99, "charge": 0.28, "angle_from_the_leaving_atom": 109}, {"atoms": "Ge2–Ge3", "group": "GeH₃", "length_ang": 2.438, "bond_order": 0.99, "charge": 0.28, "angle_from_the_leaving_atom": 109}, {"atoms": "Ge2–Ge4", "group": "GeH₃", "length_ang": 2.438, "bond_order": 0.99, "charge": 0.28, "angle_from_the_leaving_atom": 109}], "highest_filled_eV": -9.278, "lowest_empty_eV": 1.232}, "etchant_with_its_waters": {"molecules": "HF + H₃O⁺ + 3 H₂O", "highest_filled_eV": -12.274, "imaginary_modes_counted_as_real_per_cm": ["30i"]}}, "mechanism": "direct: no adduct of the new group was found to lie on the path", "lowest_path_found": [{"point": "the reactants' complex", "molecules": "Ge₄H₁₀ + HF + H₃O⁺ + 3 H₂O", "free_energy_at_25_C_kJ_per_mol": {"ωB97M-V": 25.7, "PBE0-D3(BJ)": 22.7, "r²SCAN-D4": 25.8, "LC-ωPBE-D3(BJ)": 22.4, "ωB97M-V in C-PCM": 57.6}, "energy_without_thermal_terms_by_ωB97M-V_kJ_per_mol": -28.4, "centre": "Ge2", "centre's_charge": 0.01, "centre's_neighbours": [{"atoms": "Ge2–H5", "group": "H, which leaves", "length_ang": 1.545, "bond_order": 0.96, "charge": -0.07}, {"atoms": "Ge2–Ge1", "group": "GeH₃", "length_ang": 2.438, "bond_order": 0.99, "charge": 0.27, "angle_from_the_leaving_atom": 109}, {"atoms": "Ge2–Ge3", "group": "GeH₃", "length_ang": 2.438, "bond_order": 0.99, "charge": 0.29, "angle_from_the_leaving_atom": 108}, {"atoms": "Ge2–Ge4", "group": "GeH₃", "length_ang": 2.439, "bond_order": 0.99, "charge": 0.28, "angle_from_the_leaving_atom": 109}]}, {"point": "saddle 1", "what": "Between the two ends of its descents, Ge2–F6 forms, Ge2–H5 breaks, H20 moves from F6 to O10, H23 moves from O7 to H5 and H29 moves from O10 to O8.", "unstable_mode_per_cm": "432i", "that_mode_mostly_changes": ["O7–H23"], "free_energy_at_25_C_kJ_per_mol": {"ωB97M-V": 130.0, "PBE0-D3(BJ)": 131.7, "r²SCAN-D4": 124.2, "LC-ωPBE-D3(BJ)": 136.2, "ωB97M-V in C-PCM": 143.6}, "energy_without_thermal_terms_by_ωB97M-V_kJ_per_mol": 78.4, "centre": "Ge2", "centre's_charge": 0.23, "centre's_neighbours": [{"atoms": "Ge2–H5", "group": "H₂, which leaves", "length_ang": 1.806, "bond_order": 0.36, "charge": -0.09}, {"atoms": "Ge2–Ge1", "group": "GeH₃", "length_ang": 2.449, "bond_order": 0.96, "charge": 0.33, "angle_from_the_leaving_atom": 90}, {"atoms": "Ge2–Ge3", "group": "GeH₃", "length_ang": 2.445, "bond_order": 0.97, "charge": 0.32, "angle_from_the_leaving_atom": 97}, {"atoms": "Ge2–Ge4", "group": "GeH₃", "length_ang": 2.448, "bond_order": 0.97, "charge": 0.32, "angle_from_the_leaving_atom": 95}, {"atoms": "Ge2–F6", "group": "FH", "length_ang": 2.411, "bond_order": 0.15, "charge": -0.56, "hydrogen_bonds_accepted": 0, "angle_from_the_leaving_atom": 173}], "other_changing_bonds": [{"atoms": "H5–H23", "length_ang": 0.897, "bond_order": 0.53}, {"atoms": "F6–H20", "length_ang": 1.097, "bond_order": 0.45}, {"atoms": "O7–H23", "length_ang": 1.449, "bond_order": 0.24}, {"atoms": "O10–H20", "length_ang": 1.259, "bond_order": 0.37}]}, {"point": "the products' complex", "molecules": "Ge₄H₉F + H₃O⁺ + H₂ + 3 H₂O", "free_energy_at_25_C_kJ_per_mol": {"ωB97M-V": 9.3, "PBE0-D3(BJ)": 20.5, "r²SCAN-D4": 15.3, "LC-ωPBE-D3(BJ)": 18.1, "ωB97M-V in C-PCM": 27.6}, "energy_without_thermal_terms_by_ωB97M-V_kJ_per_mol": -29.3, "centre": "Ge2", "centre's_charge": 0.46, "centre's_neighbours": [{"atoms": "Ge2–H5", "group": "H₂, which leaves", "length_ang": 4.553, "bond_order": 0, "charge": 0.0}, {"atoms": "Ge2–Ge1", "group": "GeH₃", "length_ang": 2.449, "bond_order": 0.96, "charge": 0.28}, {"atoms": "Ge2–Ge3", "group": "GeH₃", "length_ang": 2.446, "bond_order": 0.96, "charge": 0.3}, {"atoms": "Ge2–Ge4", "group": "GeH₃", "length_ang": 2.446, "bond_order": 0.96, "charge": 0.3}, {"atoms": "Ge2–F6", "group": "F", "length_ang": 1.876, "bond_order": 0.52, "charge": -0.56, "hydrogen_bonds_accepted": 2}], "imaginary_modes_counted_as_real_per_cm": ["47i"]}], "barrier": {"at_25_C_kJ_per_mol": {"ωB97M-V": 130.0, "PBE0-D3(BJ)": 131.7, "r²SCAN-D4": 124.2, "LC-ωPBE-D3(BJ)": 136.2, "ωB97M-V in C-PCM": 143.6}, "range_over_the_methods_kJ_per_mol": 19.4, "that_range_as_percent_of_ωB97M-V's_barrier": 15, "by_ωB97M-V_it_runs": "from the separate reactants to saddle 1", "its_parts_by_ωB97M-V_kJ_per_mol": {"energy_in_a_vacuum": 42.1, "the_continuum": 36.4, "zero_point_energy": -0.6, "thermal_enthalpy": 4.4, "minus_T_times_entropy": 47.7}, "the_same_rise_by_the_structures'_B3LYP-D4_kJ_per_mol": 128.0}, "rates": [{"celsius": 25, "barrier_by_ωB97M-V_kJ_per_mol": 130.0, "log10_of_the_rate_per_second_with_1_mol_per_L_of_etchant_with_its_parts_together": {"ωB97M-V": -10.0, "PBE0-D3(BJ)": -10.3, "r²SCAN-D4": -9.0, "LC-ωPBE-D3(BJ)": -11.1, "ωB97M-V in C-PCM": -12.4}}, {"celsius": 80, "barrier_by_ωB97M-V_kJ_per_mol": 139.4, "log10_of_the_rate_per_second_with_1_mol_per_L_of_etchant_with_its_parts_together": {"ωB97M-V": -7.7, "PBE0-D3(BJ)": -8.0, "r²SCAN-D4": -6.9, "LC-ωPBE-D3(BJ)": -8.7, "ωB97M-V in C-PCM": -9.8}}], "net_reaction": {"about": "That bond's reaction with the neutral reagent, between separate molecules in the continuum with no explicit water, each at 1 mol/L but for water, which is pure. Against eight measured equilibria, ωB97M-V's net reactions are 28 kJ/mol (109%) too favourable for the four in which HF replaces a borate's OH, and 6 (47%) off on average for the rest. Against the NBS tables (Wagman et al., J. Phys. Chem. Ref. Data 11, Suppl. 2, 1982), ωB97M-V in SMD hydrates a lone HF 14 kJ/mol (43%) too weakly, and a water 4 kJ/mol (16%) too strongly, which by itself makes the side with HF too high.", "smiles": "F + [GeH3][GeH]([GeH3])[GeH3] >> [F][Ge]([GeH3])([GeH3])[GeH3] + [H][H]", "free_energy_at_25_C_kJ_per_mol": {"ωB97M-V": -24.2, "PBE0-D3(BJ)": -15.7, "r²SCAN-D4": -29.7, "LC-ωPBE-D3(BJ)": -18.0, "CCSD(T)": -15.6, "ωB97M-V in C-PCM": -21.1}, "energy_without_thermal_terms_by_ωB97M-V_kJ_per_mol": -18.2}, "other_saddles_or_held_points": {"about": "These are the structures' own B3LYP-D4 energies, with no thermal terms, above the reactants' complex. None is on the paths above.", "list": [{"between": ["the products' complex", "an intermediate with the bond broken and nothing in its place"], "is_a_saddle": false, "energy_kJ_per_mol": 105.8, "changing_bonds_ang": ["Ge–F 3.37"]}, {"between": ["the reactants' complex", "an intermediate with the bond broken and nothing in its place"], "is_a_saddle": true, "energy_kJ_per_mol": 114.2, "changing_bonds_ang": ["Ge–H 2.06", "H–H 0.79", "F–H 1.03", "O–H 3.09", "O–H 1.37"]}]}, "starts_in_the_search": 8741, "series": ["Ge–H, with H or GeH₃ on the centre, in which what changes is the number of GeH₃ groups on the centre", "Ge–H, with OH or GeH₃ on the centre, in which what changes is the number of GeH₃ groups on the centre", "Ge–H, with F or GeH₃ on the centre, in which what changes is the number of GeH₃ groups on the centre", "Ge–H, with SiH₃ or GeH₃ on the centre, in which what changes is the number of GeH₃ groups on the centre", "M–H with three M′H₃ groups, in which what changes is the elements M and M′", "Ge(GeH₃)₃–H with each etchant"], "structures_ang": {"the separate cluster": ["Ge -1.952 -0.707 1.010", "Ge -0.328 0.468 -0.377", "Ge 1.312 1.591 1.034", "Ge 0.790 -1.099 -1.873", "H -2.678 0.264 1.966", "H -1.239 -1.776 1.866", "H -3.017 -1.417 0.147", "H -1.069 1.530 -1.226", "H 0.633 2.601 1.985", "H 2.067 0.556 1.895", "H 2.350 2.356 0.183", "H 1.827 -0.380 -2.762", "H 1.528 -2.177 -1.052", "H -0.224 -1.810 -2.795"], "the reactants' complex": ["Ge 0.768 2.108 0.670", "Ge -0.922 1.068 -0.747", "Ge -2.884 2.509 -0.890", "Ge -0.029 0.652 -2.978", "H -1.348 -0.278 -0.120", "F -1.183 -2.961 1.331", "O 2.131 -0.947 2.259", "O 2.069 -1.474 -0.407", "O -0.526 -1.092 2.617", "O 0.028 -2.739 -0.893", "H 0.878 3.612 0.343", "H 2.157 1.473 0.450", "H 0.406 1.968 2.165", "H -3.986 1.872 -1.765", "H -3.481 2.780 0.508", "H -2.500 3.866 -1.517", "H 1.417 0.112 -2.914", "H -0.890 -0.381 -3.737", "H -0.009 1.959 -3.798", "H -0.896 -0.289 2.211", "H 2.033 -0.610 -0.850", "H 2.502 -0.065 2.433", "H 2.653 -1.560 2.802", "H 2.123 -1.275 0.565", "H 0.938 -2.150 -0.679", "H -0.893 -2.097 1.926", "H 0.464 -1.002 2.532", "H -0.485 -2.845 -0.027", "H -0.534 -2.212 -1.490"], "saddle 1": ["Ge 2.122 -2.259 -2.143", "Ge 0.640 -0.760 -0.897", "Ge -0.925 -1.807 0.664", "Ge 1.221 1.617 -0.953", "H -0.474 -0.694 -2.316", "F 2.246 -1.076 0.874", "O -2.319 0.696 -1.942", "O -0.246 1.935 2.309", "O -2.469 1.374 0.693", "O 1.702 0.235 2.755", "H 2.149 -3.628 -1.440", "H 1.626 -2.429 -3.590", "H 3.539 -1.655 -2.149", "H -2.323 -1.887 0.026", "H -0.993 -1.013 1.977", "H -0.402 -3.227 0.950", "H 2.241 1.923 0.154", "H 1.855 1.894 -2.331", "H -0.029 2.495 -0.785", "H 1.987 -0.473 1.753", "H -3.090 0.135 -2.130", "H -2.382 0.925 -0.976", "H -1.155 -0.153 -2.100", "H 0.129 2.747 1.934", "H -0.992 1.700 1.710", "H -3.019 2.172 0.754", "H -2.977 0.691 1.161", "H 1.408 -0.336 3.484", "H 0.933 0.857 2.553"], "the products' complex": ["Ge -1.511 -0.434 -0.945", "Ge 0.735 -1.408 -1.027", "Ge 2.240 -0.424 -2.685", "Ge 0.801 -3.838 -0.756", "H 0.100 3.061 -1.619", "F 1.501 -0.824 0.582", "O -2.893 2.173 1.595", "O 1.320 1.914 0.941", "O -0.599 1.543 2.603", "O -0.323 -1.010 2.662", "H -1.426 1.102 -0.877", "H -2.278 -0.962 0.281", "H -2.255 -0.847 -2.230", "H 1.690 -0.737 -4.088", "H 3.651 -1.022 -2.536", "H 2.297 1.101 -2.479", "H 2.258 -4.313 -0.603", "H -0.006 -4.234 0.495", "H 0.173 -4.486 -2.003", "H 0.618 3.615 -1.548", "H -2.859 2.059 0.630", "H 1.036 2.316 0.103", "H -3.128 3.105 1.732", "H -1.499 1.806 2.199", "H 1.510 0.977 0.726", "H -0.566 0.519 2.675", "H 0.139 1.779 1.925", "H 0.375 -1.087 1.978", "H -1.099 -1.443 2.269"]}, "run_times": ["search by a learned potential (OrbMol-v2) plus a model of solvation (29 atoms): 539 s on 32 vCPUs (AMD EPYC).", "convergence of saddles, with the descents to their ends, by B3LYP-D4 in C-PCM water, in PySCF, 3 runs (29 atoms): 1,216 to 3,793 s each on 16 vCPUs (AMD EPYC, Intel Xeon).", "relaxation of the lowest candidates by B3LYP-D4 in C-PCM water, in PySCF, 2 runs (29 atoms): 850 to 1,187 s each on 16 vCPUs (AMD EPYC, Intel Xeon).", "vibrations by B3LYP-D4 in C-PCM water, in PySCF, 3 runs (29 atoms): 788 to 1,027 s each on 32 vCPUs (AMD EPYC, Intel Xeon).", "def2-TZVPD single points in PySCF, in four functionals in SMD water, and in ωB97M-V also in C-PCM and a vacuum, 5 runs (29 atoms): 685 to 997 s each on 8 vCPUs (AMD EPYC, Intel Xeon).", "search by a learned potential (OrbMol-v2) plus a model of solvation, 3 runs (14 to 15 atoms): 23 to 392 s each on 16 vCPUs (AMD EPYC).", "relaxation of the lowest candidates by B3LYP-D4 in C-PCM water, in PySCF, 2 runs (14 atoms): 34 to 65 s each on 8 vCPUs (AMD EPYC, Intel Xeon).", "vibrations by B3LYP-D4 in C-PCM water, in PySCF, 2 runs (14 atoms): 192 to 234 s each on 16 vCPUs (AMD EPYC, Intel Xeon).", "relaxation of the lowest candidates by B3LYP-D4 in C-PCM water, in PySCF, 3 runs (2 to 15 atoms): 12 to 165 s each on 4 vCPUs (AMD EPYC, Intel Xeon).", "vibrations by B3LYP-D4 in C-PCM water, in PySCF, 3 runs (2 to 15 atoms): 4 to 311 s each on 4 vCPUs (AMD EPYC).", "search by a learned potential (OrbMol-v2) plus a model of solvation, 2 runs (2 atoms): 11 to 13 s each on 4 vCPUs (AMD EPYC).", "def2-TZVPD single points in PySCF, in four functionals in SMD water, and in ωB97M-V also in C-PCM and a vacuum, 5 runs (2 to 15 atoms): 5 to 223 s each on 4 vCPUs (AMD EPYC)."]}